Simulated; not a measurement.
{"material": "amorphous Hf₀.₉Ti₀.₁O₂ on 4H-SiC", "family": "amorphous insulators on GaN and silicon carbide", "design": {"channel": "4H-SiC", "host": "Hf", "guest": "Ti", "share": 0.1, "nitrogen": 0}, "what": "one periodic stack of amorphous Hf₀.₉Ti₀.₁O₂ and 4H-SiC(0001), with two interfaces", "formula": "Hf28Ti3C120H24O74Si120", "method": "Quenched from the melt with the learned potential PET-MAD, and partly relaxed in r²SCAN with the channel's inner planes held. The barriers use this stack's line-up, HSE06 edges for the channel, and dielectric-dependent PBE0 edges for the vibrating glass. The channel is two mirrored halves, whose backs are capped with hydrogen and face each other across a gap.", "check_against_measurements": {"summary": "Barriers for holes were compared with 18 photoemission values from three groups, mostly of simple oxides on GaN. A change of insulator within one group's values was 0.63 eV off, against 1.03 eV for predicting no change, but among the metal oxides alone it was hardly better than predicting no change. Barriers for electrons failed the same check (1.6 eV off, no better than no change), and oxynitrides, the interface's own dipole and the other properties are unchecked.", "properties": {"barrier for holes": {"bar": "missed, with an error in a change of 0.63 eV, where 0.5 was allowed and predicting no change gives 1.03", "least_change_taken_as_resolved": "0.65 eV"}}, "failed": {"barrier for electrons": "an error in a change of 1.63 eV, against a bar of 0.50 and 1.60 for predicting no change"}}, "known_limit": "Against 12 measured cases on GaN and SiC, ten of this method's conduction edges were within about 0.8 eV, as often high as low. MgO's was about 3 eV too low, and that of an oxide of Al and Ti 1.5 eV too high. So a change in the barrier for electrons between insulators was no better than predicting none.", "caveats": ["By our own rule, a cell is partly crystallised if its cations' strongest Bragg peak is over half a perfect crystal's. Glassy ones have 0.15 to 0.4 of it, and some lie between.", "The hybrid's gaps of these glasses can miss those of real films by about 2 eV either way. Silica's is 9.9 eV against a measured 8.9 (Afanas'ev and Stesmans, 2000), and MgO's barriers on GaN are 2.3 eV for holes and 0.1 for electrons, against a measured 1.2 and 2.8 (Supardan and colleagues, 2019)."], "against_photoemission": "This very pair wasn't compared. In the check's HfO₂ on 4H-SiC, the insulator's conduction edge over the channel's valence edge is 0.23 eV above one group's measured value, and the barrier for holes is 0.57 eV above one group's measured value. This design may miss by another amount.", "quench_ps": 13.8, "partly_crystallised": false, "strongest_bragg_peak_of_the_cations": 0.335, "barriers_ev": {"electrons": 0.406, "holes": 2.283}, "r2scan_gap_at_one_k_point_ev": 2.013, "largest_force_left_ev_angstrom": 0.11, "structure_from_learned_potential": {"lattice_angstrom": [[9.228, 5.328, 0.0], [-9.228, 5.328, 0.0], [0.0, 0.0, 43.606]], "sites_fractional": [["Si", 0.999, 0.5032, 0.6294], ["Si", 0.1656, 0.8354, 0.627], ["Si", 0.9969, 0.0009, 0.6278], ["Si", 0.1704, 0.3357, 0.63], ["Si", 0.3287, 0.67, 0.6304], ["Si", 0.329, 0.1654, 0.6294], ["Si", 0.4997, 0.4995, 0.6295], ["Si", 0.6659, 0.8345, 0.6295], ["Si", 0.499, 0.0036, 0.6291], ["Si", 0.6622, 0.3294, 0.627], ["Si", 0.8307, 0.6648, 0.6283], ["Si", 0.8338, 0.1679, 0.628], ["C", 0.1644, 0.6682, 0.6136], ["C", 0.3321, 0.002, 0.614], ["C", 0.165, 0.1675, 0.6144], ["C", 0.3345, 0.5038, 0.6157], ["C", 0.4984, 0.8346, 0.6157], ["C", 0.4956, 0.3317, 0.6142], ["C", 0.6644, 0.6667, 0.6148], ["C", 0.8315, 0.0001, 0.6136], ["C", 0.6667, 0.1664, 0.6136], ["C", 0.8307, 0.4979, 0.614], ["C", 0.9973, 0.8334, 0.6141], ["C", 0.0026, 0.3364, 0.6156], ["Si", 0.1664, 0.6668, 0.5707], ["Si", 0.3333, 0.0006, 0.5708], ["Si", 0.1665, 0.1671, 0.5709], ["Si", 0.3336, 0.5009, 0.5715], ["Si", 0.4995, 0.8334, 0.5716], ["Si", 0.4987, 0.333, 0.5708], ["Si", 0.6658, 0.6665, 0.5711], ["Si", 0.8328, 0.9998, 0.5707], ["Si", 0.6667, 0.1663, 0.5705], ["Si", 0.8331, 0.4996, 0.5708], ["Si", 0.9993, 0.8332, 0.5707], ["Si", 0.0009, 0.3341, 0.5714], ["C", 0.1667, 0.5, 0.5564], ["C", 0.3333, 0.8333, 0.5564], ["C", 0.1667, 1.0, 0.5564], ["C", 0.3333, 0.3333, 0.5564], ["C", 0.5, 0.6667, 0.5564], ["C", 0.5, 0.1667, 0.5564], ["C", 0.6667, 0.5, 0.5564], ["C", 0.8333, 0.8333, 0.5564], ["C", 0.6667, 1.0, 0.5564], ["C", 0.8333, 0.3333, 0.5564], ["C", 0.0, 0.6667, 0.5564], ["C", 0.0, 0.1667, 0.5564], ["Si", 0.1667, 0.5, 0.513], ["Si", 0.3333, 0.8333, 0.513], ["Si", 0.1667, 1.0, 0.513], ["Si", 0.3333, 0.3333, 0.513], ["Si", 0.5, 0.6667, 0.513], ["Si", 0.5, 0.1667, 0.513], ["Si", 0.6667, 0.5, 0.513], ["Si", 0.8333, 0.8333, 0.513], ["Si", 0.6667, 1.0, 0.513], ["Si", 0.8333, 0.3333, 0.513], ["Si", 0.0, 0.6667, 0.513], ["Si", 0.0, 0.1667, 0.513], ["C", 0.1667, 0.6667, 0.4985], ["C", 0.3333, 0.0, 0.4985], ["C", 0.1667, 0.1667, 0.4985], ["C", 0.3333, 0.5, 0.4985], ["C", 0.5, 0.8333, 0.4985], ["C", 0.5, 0.3333, 0.4985], ["C", 0.6667, 0.6667, 0.4985], ["C", 0.8333, 0.0, 0.4985], ["C", 0.6667, 0.1667, 0.4985], ["C", 0.8333, 0.5, 0.4985], ["C", 0.0, 0.8333, 0.4985], ["C", 0.0, 0.3333, 0.4985], ["Si", 0.1667, 0.6667, 0.4552], ["Si", 0.3333, 0.0, 0.4552], ["Si", 0.1667, 0.1667, 0.4552], ["Si", 0.3333, 0.5, 0.4552], ["Si", 0.5, 0.8333, 0.4552], ["Si", 0.5, 0.3333, 0.4552], ["Si", 0.6667, 0.6667, 0.4552], ["Si", 0.8333, 0.0, 0.4552], ["Si", 0.6667, 0.1667, 0.4552], ["Si", 0.8333, 0.5, 0.4552], ["Si", 0.0, 0.8333, 0.4552], ["Si", 0.0, 0.3333, 0.4552], ["C", 1.0, 0.5, 0.4409], ["C", 0.1667, 0.8333, 0.4409], ["C", 0.0, 0.0, 0.4409], ["C", 0.1667, 0.3333, 0.4409], ["C", 0.3333, 0.6667, 0.4409], ["C", 0.3333, 0.1667, 0.4409], ["C", 0.5, 0.5, 0.4409], ["C", 0.6667, 0.8333, 0.4409], ["C", 0.5, 1.0, 0.4409], ["C", 0.6667, 0.3333, 0.4409], ["C", 0.8333, 0.6667, 0.4409], ["C", 0.8333, 0.1667, 0.4409], ["Si", 1.0, 0.5, 0.3975], ["Si", 0.1667, 0.8333, 0.3975], ["Si", 0.0, 0.0, 0.3975], ["Si", 0.1667, 0.3333, 0.3975], ["Si", 0.3333, 0.6667, 0.3975], ["Si", 0.3333, 0.1667, 0.3975], ["Si", 0.5, 0.5, 0.3975], ["Si", 0.6667, 0.8333, 0.3975], ["Si", 0.5, 1.0, 0.3975], ["Si", 0.6667, 0.3333, 0.3975], ["Si", 0.8333, 0.6667, 0.3975], ["Si", 0.8333, 0.1667, 0.3975], ["C", 0.1667, 0.6667, 0.383], ["C", 0.3333, 0.0, 0.383], ["C", 0.1667, 0.1667, 0.383], ["C", 0.3333, 0.5, 0.383], ["C", 0.5, 0.8333, 0.383], ["C", 0.5, 0.3333, 0.383], ["C", 0.6667, 0.6667, 0.383], ["C", 0.8333, 0.0, 0.383], ["C", 0.6667, 0.1667, 0.383], ["C", 0.8333, 0.5, 0.383], ["C", 0.0, 0.8333, 0.383], ["C", 0.0, 0.3333, 0.383], ["H", 0.1667, 0.6667, 0.3585], ["H", 0.3333, 0.0, 0.3585], ["H", 0.1667, 0.1667, 0.3585], ["H", 0.3333, 0.5, 0.3585], ["H", 0.5, 0.8333, 0.3585], ["H", 0.5, 0.3333, 0.3585], ["H", 0.6667, 0.6667, 0.3585], ["H", 0.8333, 0.0, 0.3585], ["H", 0.6667, 0.1667, 0.3585], ["H", 0.8333, 0.5, 0.3585], ["H", 0.0, 0.8333, 0.3585], ["H", 0.0, 0.3333, 0.3585], ["Si", 0.9999, 0.5033, 0.9993], ["Si", 0.1675, 0.8342, 0.9991], ["Si", 0.0021, 0.0023, 0.0012], ["Si", 0.1718, 0.3366, 0.9995], ["Si", 0.3364, 0.6713, 0.999], ["Si", 0.3314, 0.1635, 0.0023], ["Si", 0.5006, 0.5023, 0.9999], ["Si", 0.6741, 0.8388, 0.9987], ["Si", 0.5024, 0.0041, 0.9987], ["Si", 0.666, 0.3349, 0.9999], ["Si", 0.8355, 0.6687, 0.0006], ["Si", 0.8374, 0.1693, 0.9993], ["C", 0.1686, 0.669, 0.0138], ["C", 0.3346, 0.998, 0.0149], ["C", 0.167, 0.1686, 0.0151], ["C", 0.3357, 0.5041, 0.014], ["C", 0.5053, 0.8378, 0.0129], ["C", 0.4987, 0.3347, 0.0145], ["C", 0.6679, 0.6691, 0.0138], ["C", 0.8361, 0.0025, 0.0147], ["C", 0.6691, 0.1686, 0.0136], ["C", 0.8327, 0.501, 0.0146], ["C", 0.0025, 0.8353, 0.0144], ["C", 0.0036, 0.3368, 0.0132], ["Si", 0.1671, 0.6672, 0.0573], ["Si", 0.3336, 0.999, 0.0579], ["Si", 0.1664, 0.1671, 0.0581], ["Si", 0.3336, 0.5008, 0.0575], ["Si", 0.5011, 0.8344, 0.057], ["Si", 0.5, 0.3339, 0.0578], ["Si", 0.6666, 0.6672, 0.0575], ["Si", 0.8334, 0.0002, 0.0578], ["Si", 0.667, 0.1667, 0.0573], ["Si", 0.8332, 0.5, 0.0577], ["Si", 0.0007, 0.8336, 0.0578], ["Si", 0.0007, 0.334, 0.0571], ["C", 0.1667, 0.5, 0.0721], ["C", 0.3333, 0.8333, 0.0721], ["C", 0.1667, 1.0, 0.0721], ["C", 0.3333, 0.3333, 0.0721], ["C", 0.5, 0.6667, 0.0721], ["C", 0.5, 0.1667, 0.0721], ["C", 0.6667, 0.5, 0.0721], ["C", 0.8333, 0.8333, 0.0721], ["C", 0.6667, 1.0, 0.0721], ["C", 0.8333, 0.3333, 0.0721], ["C", 0.0, 0.6667, 0.0721], ["C", 0.0, 0.1667, 0.0721], ["Si", 0.1667, 0.5, 0.1155], ["Si", 0.3333, 0.8333, 0.1155], ["Si", 0.1667, 1.0, 0.1155], ["Si", 0.3333, 0.3333, 0.1155], ["Si", 0.5, 0.6667, 0.1155], ["Si", 0.5, 0.1667, 0.1155], ["Si", 0.6667, 0.5, 0.1155], ["Si", 0.8333, 0.8333, 0.1155], ["Si", 0.6667, 1.0, 0.1155], ["Si", 0.8333, 0.3333, 0.1155], ["Si", 0.0, 0.6667, 0.1155], ["Si", 0.0, 0.1667, 0.1155], ["C", 0.1667, 0.6667, 0.1299], ["C", 0.3333, 0.0, 0.1299], ["C", 0.1667, 0.1667, 0.1299], ["C", 0.3333, 0.5, 0.1299], ["C", 0.5, 0.8333, 0.1299], ["C", 0.5, 0.3333, 0.1299], ["C", 0.6667, 0.6667, 0.1299], ["C", 0.8333, 0.0, 0.1299], ["C", 0.6667, 0.1667, 0.1299], ["C", 0.8333, 0.5, 0.1299], ["C", 0.0, 0.8333, 0.1299], ["C", 0.0, 0.3333, 0.1299], ["Si", 0.1667, 0.6667, 0.1732], ["Si", 0.3333, 0.0, 0.1732], ["Si", 0.1667, 0.1667, 0.1732], ["Si", 0.3333, 0.5, 0.1732], ["Si", 0.5, 0.8333, 0.1732], ["Si", 0.5, 0.3333, 0.1732], ["Si", 0.6667, 0.6667, 0.1732], ["Si", 0.8333, 0.0, 0.1732], ["Si", 0.6667, 0.1667, 0.1732], ["Si", 0.8333, 0.5, 0.1732], ["Si", 0.0, 0.8333, 0.1732], ["Si", 0.0, 0.3333, 0.1732], ["C", 1.0, 0.5, 0.1875], ["C", 0.1667, 0.8333, 0.1875], ["C", 0.0, 0.0, 0.1875], ["C", 0.1667, 0.3333, 0.1875], ["C", 0.3333, 0.6667, 0.1875], ["C", 0.3333, 0.1667, 0.1875], ["C", 0.5, 0.5, 0.1875], ["C", 0.6667, 0.8333, 0.1875], ["C", 0.5, 1.0, 0.1875], ["C", 0.6667, 0.3333, 0.1875], ["C", 0.8333, 0.6667, 0.1875], ["C", 0.8333, 0.1667, 0.1875], ["Si", 1.0, 0.5, 0.231], ["Si", 0.1667, 0.8333, 0.231], ["Si", 0.0, 0.0, 0.231], ["Si", 0.1667, 0.3333, 0.231], ["Si", 0.3333, 0.6667, 0.231], ["Si", 0.3333, 0.1667, 0.231], ["Si", 0.5, 0.5, 0.231], ["Si", 0.6667, 0.8333, 0.231], ["Si", 0.5, 1.0, 0.231], ["Si", 0.6667, 0.3333, 0.231], ["Si", 0.8333, 0.6667, 0.231], ["Si", 0.8333, 0.1667, 0.231], ["C", 0.1667, 0.6667, 0.2454], ["C", 0.3333, 0.0, 0.2454], ["C", 0.1667, 0.1667, 0.2454], ["C", 0.3333, 0.5, 0.2454], ["C", 0.5, 0.8333, 0.2454], ["C", 0.5, 0.3333, 0.2454], ["C", 0.6667, 0.6667, 0.2454], ["C", 0.8333, 0.0, 0.2454], ["C", 0.6667, 0.1667, 0.2454], ["C", 0.8333, 0.5, 0.2454], ["C", 0.0, 0.8333, 0.2454], ["C", 0.0, 0.3333, 0.2454], ["H", 0.1667, 0.6667, 0.27], ["H", 0.3333, 0.0, 0.27], ["H", 0.1667, 0.1667, 0.27], ["H", 0.3333, 0.5, 0.27], ["H", 0.5, 0.8333, 0.27], ["H", 0.5, 0.3333, 0.27], ["H", 0.6667, 0.6667, 0.27], ["H", 0.8333, 0.0, 0.27], ["H", 0.6667, 0.1667, 0.27], ["H", 0.8333, 0.5, 0.27], ["H", 0.0, 0.8333, 0.27], ["H", 0.0, 0.3333, 0.27], ["O", 0.7607, 0.5673, 0.9112], ["Hf", 0.1292, 0.9741, 0.6966], ["O", 0.795, 0.1186, 0.898], ["O", 0.2181, 0.4371, 0.901], ["O", 0.5046, 0.4831, 0.6681], ["O", 0.6659, 0.0942, 0.844], ["O", 0.2637, 0.3684, 0.8413], ["Hf", 0.8932, 0.3426, 0.7422], ["O", 0.6803, 0.8458, 0.6671], ["O", 0.0074, 0.0065, 0.9629], ["O", 0.1979, 0.1689, 0.7209], ["O", 0.252, 0.6024, 0.8514], ["O", 0.9019, 0.9707, 0.7789], ["O", 0.7589, 0.8468, 0.9024], ["Hf", 0.1519, 0.6764, 0.6942], ["O", 0.5437, 0.4965, 0.84], ["O", 0.3613, 0.4994, 0.7889], ["Hf", 0.7787, 0.2839, 0.8722], ["Hf", 0.7414, 0.55, 0.8178], ["O", 0.3361, 0.0191, 0.7189], ["O", 0.5019, 0.5103, 0.9613], ["O", 0.9937, 0.3765, 0.8496], ["Hf", 0.8653, 0.0328, 0.9315], ["O", 0.9944, 0.0016, 0.666], ["O", 0.0818, 0.3413, 0.7734], ["Hf", 0.1436, 0.4384, 0.8178], ["O", 0.4851, 0.84, 0.8987], ["O", 0.6401, 0.9948, 0.7872], ["O", 0.435, 0.1707, 0.8084], ["O", 0.7003, 0.847, 0.9606], ["O", 0.8193, 0.6492, 0.6655], ["O", 0.8455, 0.1591, 0.9623], ["O", 0.3097, 0.7482, 0.7295], ["O", 0.7129, 0.7023, 0.7874], ["Ti", 0.3316, 0.4103, 0.9307], ["Hf", 0.4918, 0.9131, 0.7501], ["O", 0.3555, 0.4756, 0.727], ["O", 0.5458, 0.14, 0.7556], ["O", 0.9267, 0.4494, 0.8996], ["O", 0.8432, 0.9589, 0.8442], ["Hf", 0.9631, 0.8788, 0.8675], ["O", 0.5083, 0.7349, 0.7591], ["O", 0.815, 0.3184, 0.7832], ["O", 0.1155, 0.8848, 0.839], ["Hf", 0.4257, 0.5704, 0.862], ["Hf", 0.3333, 0.0884, 0.7637], ["O", 0.2408, 0.2064, 0.7801], ["Hf", 0.6741, 0.6635, 0.9314], ["Hf", 0.9064, 0.7887, 0.7539], ["O", 0.9306, 0.6606, 0.7884], ["Hf", 0.3482, 0.8277, 0.9304], ["O", 0.9394, 0.9512, 0.7223], ["O", 0.751, 0.3604, 0.7165], ["O", 0.6465, 0.3194, 0.6647], ["O", 0.5633, 0.7658, 0.8412], ["Hf", 0.6603, 0.9369, 0.8731], ["O", 0.3439, 0.6852, 0.9617], ["O", 0.3063, 0.6754, 0.6673], ["Hf", 0.2593, 0.5674, 0.7541], ["O", 0.0769, 0.5143, 0.7284], ["O", 0.3425, 0.913, 0.7826], ["O", 0.9902, 0.5153, 0.9627], ["O", 0.6472, 0.3254, 0.963], ["O", 0.8362, 0.6737, 0.963], ["O", 0.49, 0.5692, 0.9051], ["O", 0.4988, 0.0258, 0.6658], ["O", 0.3322, 0.0014, 0.9142], ["O", 0.3158, 0.1609, 0.6678], ["O", 0.1189, 0.9248, 0.7697], ["O", 0.3497, 0.2626, 0.9172], ["Hf", 0.4984, 0.1946, 0.9329], ["O", 0.0241, 0.823, 0.908], ["O", 0.3195, 0.1426, 0.9654], ["O", 0.4933, 0.0092, 0.9604], ["O", 0.7213, 0.6342, 0.7295], ["O", 0.0047, 0.5213, 0.6667], ["Hf", 0.5398, 0.5608, 0.7563], ["O", 0.1639, 0.8431, 0.6653], ["Hf", 0.6322, 0.179, 0.803], ["Ti", 0.1169, 0.5117, 0.8845], ["O", 0.2, 0.3393, 0.6676], ["O", 0.8333, 0.6882, 0.8505], ["O", 0.1966, 0.3402, 0.9621], ["O", 0.1661, 0.674, 0.9086], ["O", 0.1749, 0.6172, 0.7931], ["Hf", 0.5446, 0.1586, 0.7012], ["O", 0.038, 0.0656, 0.904], ["O", 0.4943, 0.331, 0.7146], ["O", 0.5737, 0.4276, 0.783], ["O", 0.6113, 0.2449, 0.8961], ["Hf", 0.1412, 0.7946, 0.8018], ["O", 0.9198, 0.1819, 0.7276], ["O", 0.7211, 0.3638, 0.8344], ["O", 0.0375, 0.7721, 0.7182], ["Hf", 0.6887, 0.4931, 0.6935], ["Hf", 0.7206, 0.8799, 0.8062], ["Hf", 0.9549, 0.6196, 0.9286], ["O", 0.8362, 0.1626, 0.6654], ["Hf", 0.3925, 0.3373, 0.8113], ["O", 0.6333, 0.0172, 0.7157], ["Ti", 0.3316, 0.3371, 0.6949], ["Hf", 0.052, 0.1442, 0.7553], ["O", 0.1629, 0.8358, 0.9608], ["Hf", 0.8072, 0.0106, 0.6942], ["Hf", 0.1616, 0.0146, 0.9311]]}, "structure_after_r2scan": {"lattice_angstrom": [[9.228, 5.328, 0.0], [-9.228, 5.328, 0.0], [0.0, 0.0, 43.606]], "sites_fractional": [["Si", 0.9982, 0.5014, 0.6294], ["Si", 0.1654, 0.8335, 0.6272], ["Si", 0.9966, 0.9991, 0.6277], ["Si", 0.17, 0.3345, 0.6295], ["Si", 0.3287, 0.6681, 0.6301], ["Si", 0.3286, 0.1638, 0.6291], ["Si", 0.4998, 0.4977, 0.6293], ["Si", 0.6652, 0.8324, 0.6292], ["Si", 0.4984, 0.0019, 0.6292], ["Si", 0.6618, 0.3271, 0.627], ["Si", 0.8299, 0.6631, 0.6282], ["Si", 0.8333, 0.1656, 0.6282], ["C", 0.164, 0.6666, 0.6137], ["C", 0.3317, 0.0002, 0.6141], ["C", 0.1644, 0.166, 0.6143], ["C", 0.3346, 0.5025, 0.6155], ["C", 0.4979, 0.8334, 0.6156], ["C", 0.4958, 0.3302, 0.6141], ["C", 0.6642, 0.6653, 0.6146], ["C", 0.8313, 0.9986, 0.6136], ["C", 0.6665, 0.1646, 0.6137], ["C", 0.8301, 0.4964, 0.6141], ["C", 0.9972, 0.8319, 0.6143], ["C", 0.0016, 0.3346, 0.6157], ["Si", 0.1662, 0.6665, 0.5708], ["Si", 0.3332, 0.0002, 0.5708], ["Si", 0.1663, 0.1667, 0.5709], ["Si", 0.3338, 0.5008, 0.5714], ["Si", 0.4995, 0.8333, 0.5715], ["Si", 0.4987, 0.3326, 0.5708], ["Si", 0.6657, 0.6662, 0.5711], ["Si", 0.8328, 0.9996, 0.5706], ["Si", 0.6667, 0.166, 0.5706], ["Si", 0.833, 0.4992, 0.5708], ["Si", 0.9992, 0.8328, 0.5707], ["Si", 0.0006, 0.3338, 0.5714], ["C", 0.1667, 0.5, 0.5564], ["C", 0.3333, 0.8333, 0.5564], ["C", 0.1667, 1.0, 0.5564], ["C", 0.3333, 0.3333, 0.5564], ["C", 0.5, 0.6667, 0.5564], ["C", 0.5, 0.1667, 0.5564], ["C", 0.6667, 0.5, 0.5564], ["C", 0.8333, 0.8333, 0.5564], ["C", 0.6667, 1.0, 0.5564], ["C", 0.8333, 0.3333, 0.5564], ["C", 0.0, 0.6667, 0.5564], ["C", 0.0, 0.1667, 0.5564], ["Si", 0.1667, 0.5, 0.513], ["Si", 0.3333, 0.8333, 0.513], ["Si", 0.1667, 1.0, 0.513], ["Si", 0.3333, 0.3333, 0.513], ["Si", 0.5, 0.6667, 0.513], ["Si", 0.5, 0.1667, 0.513], ["Si", 0.6667, 0.5, 0.513], ["Si", 0.8333, 0.8333, 0.513], ["Si", 0.6667, 1.0, 0.513], ["Si", 0.8333, 0.3333, 0.513], ["Si", 0.0, 0.6667, 0.513], ["Si", 0.0, 0.1667, 0.513], ["C", 0.1667, 0.6667, 0.4985], ["C", 0.3333, 0.0, 0.4985], ["C", 0.1667, 0.1667, 0.4985], ["C", 0.3333, 0.5, 0.4985], ["C", 0.5, 0.8333, 0.4985], ["C", 0.5, 0.3333, 0.4985], ["C", 0.6667, 0.6667, 0.4985], ["C", 0.8333, 0.0, 0.4985], ["C", 0.6667, 0.1667, 0.4985], ["C", 0.8333, 0.5, 0.4985], ["C", 0.0, 0.8333, 0.4985], ["C", 0.0, 0.3333, 0.4985], ["Si", 0.1667, 0.6667, 0.4552], ["Si", 0.3333, 0.0, 0.4552], ["Si", 0.1667, 0.1667, 0.4552], ["Si", 0.3333, 0.5, 0.4552], ["Si", 0.5, 0.8333, 0.4552], ["Si", 0.5, 0.3333, 0.4552], ["Si", 0.6667, 0.6667, 0.4552], ["Si", 0.8333, 0.0, 0.4552], ["Si", 0.6667, 0.1667, 0.4552], ["Si", 0.8333, 0.5, 0.4552], ["Si", 0.0, 0.8333, 0.4552], ["Si", 0.0, 0.3333, 0.4552], ["C", 1.0, 0.5, 0.4409], ["C", 0.1667, 0.8333, 0.4409], ["C", 0.0, 0.0, 0.4409], ["C", 0.1667, 0.3333, 0.4409], ["C", 0.3333, 0.6667, 0.4409], ["C", 0.3333, 0.1667, 0.4409], ["C", 0.5, 0.5, 0.4409], ["C", 0.6667, 0.8333, 0.4409], ["C", 0.5, 1.0, 0.4409], ["C", 0.6667, 0.3333, 0.4409], ["C", 0.8333, 0.6667, 0.4409], ["C", 0.8333, 0.1667, 0.4409], ["Si", 1.0, 0.5, 0.3975], ["Si", 0.1667, 0.8333, 0.3975], ["Si", 0.0, 0.0, 0.3975], ["Si", 0.1667, 0.3333, 0.3975], ["Si", 0.3333, 0.6667, 0.3975], ["Si", 0.3333, 0.1667, 0.3975], ["Si", 0.5, 0.5, 0.3975], ["Si", 0.6667, 0.8333, 0.3975], ["Si", 0.5, 1.0, 0.3975], ["Si", 0.6667, 0.3333, 0.3975], ["Si", 0.8333, 0.6667, 0.3975], ["Si", 0.8333, 0.1667, 0.3975], ["C", 0.1667, 0.6667, 0.383], ["C", 0.3333, 0.0, 0.383], ["C", 0.1667, 0.1667, 0.383], ["C", 0.3333, 0.5, 0.383], ["C", 0.5, 0.8333, 0.383], ["C", 0.5, 0.3333, 0.383], ["C", 0.6667, 0.6667, 0.383], ["C", 0.8333, 0.0, 0.383], ["C", 0.6667, 0.1667, 0.383], ["C", 0.8333, 0.5, 0.383], ["C", 0.0, 0.8333, 0.383], ["C", 0.0, 0.3333, 0.383], ["H", 0.1667, 0.6667, 0.3585], ["H", 0.3333, 0.0, 0.3585], ["H", 0.1667, 0.1667, 0.3585], ["H", 0.3333, 0.5, 0.3585], ["H", 0.5, 0.8333, 0.3585], ["H", 0.5, 0.3333, 0.3585], ["H", 0.6667, 0.6667, 0.3585], ["H", 0.8333, 0.0, 0.3585], ["H", 0.6667, 0.1667, 0.3585], ["H", 0.8333, 0.5, 0.3585], ["H", 0.0, 0.8333, 0.3585], ["H", 0.0, 0.3333, 0.3585], ["Si", 0.9997, 0.5006, 0.9994], ["Si", 0.1671, 0.8318, 0.9995], ["Si", 0.0018, 0.0004, 0.0015], ["Si", 0.1716, 0.3348, 0.9995], ["Si", 0.3357, 0.6689, 0.9991], ["Si", 0.3306, 0.1617, 0.0019], ["Si", 0.5004, 0.5006, 0.0001], ["Si", 0.6738, 0.8365, 0.9988], ["Si", 0.5019, 0.002, 0.9988], ["Si", 0.6656, 0.3327, 0.9998], ["Si", 0.8354, 0.6665, 0.0006], ["Si", 0.8372, 0.1671, 0.9992], ["C", 0.1681, 0.6667, 0.0139], ["C", 0.3343, 0.9969, 0.0148], ["C", 0.167, 0.1671, 0.015], ["C", 0.3355, 0.5025, 0.014], ["C", 0.5048, 0.8358, 0.0127], ["C", 0.4983, 0.3328, 0.0142], ["C", 0.668, 0.6673, 0.0138], ["C", 0.8357, 0.0007, 0.0147], ["C", 0.6691, 0.167, 0.0134], ["C", 0.8326, 0.4991, 0.0145], ["C", 0.002, 0.8334, 0.0144], ["C", 0.0033, 0.3347, 0.0131], ["Si", 0.167, 0.6668, 0.0573], ["Si", 0.3334, 0.9988, 0.0578], ["Si", 0.1664, 0.1669, 0.058], ["Si", 0.3334, 0.5005, 0.0575], ["Si", 0.5011, 0.8341, 0.0569], ["Si", 0.4996, 0.3334, 0.0577], ["Si", 0.6666, 0.6668, 0.0575], ["Si", 0.8333, 0.9999, 0.0578], ["Si", 0.667, 0.1664, 0.0572], ["Si", 0.8329, 0.4995, 0.0576], ["Si", 0.0006, 0.8331, 0.0578], ["Si", 0.0007, 0.3336, 0.0571], ["C", 0.1667, 0.5, 0.0721], ["C", 0.3333, 0.8333, 0.0721], ["C", 0.1667, 1.0, 0.0721], ["C", 0.3333, 0.3333, 0.0721], ["C", 0.5, 0.6667, 0.0721], ["C", 0.5, 0.1667, 0.0721], ["C", 0.6667, 0.5, 0.0721], ["C", 0.8333, 0.8333, 0.0721], ["C", 0.6667, 1.0, 0.0721], ["C", 0.8333, 0.3333, 0.0721], ["C", 0.0, 0.6667, 0.0721], ["C", 0.0, 0.1667, 0.0721], ["Si", 0.1667, 0.5, 0.1155], ["Si", 0.3333, 0.8333, 0.1155], ["Si", 0.1667, 1.0, 0.1155], ["Si", 0.3333, 0.3333, 0.1155], ["Si", 0.5, 0.6667, 0.1155], ["Si", 0.5, 0.1667, 0.1155], ["Si", 0.6667, 0.5, 0.1155], ["Si", 0.8333, 0.8333, 0.1155], ["Si", 0.6667, 1.0, 0.1155], ["Si", 0.8333, 0.3333, 0.1155], ["Si", 0.0, 0.6667, 0.1155], ["Si", 0.0, 0.1667, 0.1155], ["C", 0.1667, 0.6667, 0.1299], ["C", 0.3333, 0.0, 0.1299], ["C", 0.1667, 0.1667, 0.1299], ["C", 0.3333, 0.5, 0.1299], ["C", 0.5, 0.8333, 0.1299], ["C", 0.5, 0.3333, 0.1299], ["C", 0.6667, 0.6667, 0.1299], ["C", 0.8333, 0.0, 0.1299], ["C", 0.6667, 0.1667, 0.1299], ["C", 0.8333, 0.5, 0.1299], ["C", 0.0, 0.8333, 0.1299], ["C", 0.0, 0.3333, 0.1299], ["Si", 0.1667, 0.6667, 0.1732], ["Si", 0.3333, 0.0, 0.1732], ["Si", 0.1667, 0.1667, 0.1732], ["Si", 0.3333, 0.5, 0.1732], ["Si", 0.5, 0.8333, 0.1732], ["Si", 0.5, 0.3333, 0.1732], ["Si", 0.6667, 0.6667, 0.1732], ["Si", 0.8333, 0.0, 0.1732], ["Si", 0.6667, 0.1667, 0.1732], ["Si", 0.8333, 0.5, 0.1732], ["Si", 0.0, 0.8333, 0.1732], ["Si", 0.0, 0.3333, 0.1732], ["C", 1.0, 0.5, 0.1875], ["C", 0.1667, 0.8333, 0.1875], ["C", 0.0, 0.0, 0.1875], ["C", 0.1667, 0.3333, 0.1875], ["C", 0.3333, 0.6667, 0.1875], ["C", 0.3333, 0.1667, 0.1875], ["C", 0.5, 0.5, 0.1875], ["C", 0.6667, 0.8333, 0.1875], ["C", 0.5, 1.0, 0.1875], ["C", 0.6667, 0.3333, 0.1875], ["C", 0.8333, 0.6667, 0.1875], ["C", 0.8333, 0.1667, 0.1875], ["Si", 1.0, 0.5, 0.231], ["Si", 0.1667, 0.8333, 0.231], ["Si", 0.0, 0.0, 0.231], ["Si", 0.1667, 0.3333, 0.231], ["Si", 0.3333, 0.6667, 0.231], ["Si", 0.3333, 0.1667, 0.231], ["Si", 0.5, 0.5, 0.231], ["Si", 0.6667, 0.8333, 0.231], ["Si", 0.5, 1.0, 0.231], ["Si", 0.6667, 0.3333, 0.231], ["Si", 0.8333, 0.6667, 0.231], ["Si", 0.8333, 0.1667, 0.231], ["C", 0.1667, 0.6667, 0.2454], ["C", 0.3333, 0.0, 0.2454], ["C", 0.1667, 0.1667, 0.2454], ["C", 0.3333, 0.5, 0.2454], ["C", 0.5, 0.8333, 0.2454], ["C", 0.5, 0.3333, 0.2454], ["C", 0.6667, 0.6667, 0.2454], ["C", 0.8333, 0.0, 0.2454], ["C", 0.6667, 0.1667, 0.2454], ["C", 0.8333, 0.5, 0.2454], ["C", 0.0, 0.8333, 0.2454], ["C", 0.0, 0.3333, 0.2454], ["H", 0.1667, 0.6667, 0.27], ["H", 0.3333, 0.0, 0.27], ["H", 0.1667, 0.1667, 0.27], ["H", 0.3333, 0.5, 0.27], ["H", 0.5, 0.8333, 0.27], ["H", 0.5, 0.3333, 0.27], ["H", 0.6667, 0.6667, 0.27], ["H", 0.8333, 0.0, 0.27], ["H", 0.6667, 0.1667, 0.27], ["H", 0.8333, 0.5, 0.27], ["H", 0.0, 0.8333, 0.27], ["H", 0.0, 0.3333, 0.27], ["O", 0.7567, 0.5568, 0.9114], ["Hf", 0.1271, 0.9674, 0.6965], ["O", 0.7968, 0.1093, 0.8977], ["O", 0.2213, 0.4316, 0.9002], ["O", 0.5054, 0.479, 0.6677], ["O", 0.6664, 0.0811, 0.8443], ["O", 0.2577, 0.3494, 0.8409], ["Hf", 0.8944, 0.333, 0.7421], ["O", 0.6787, 0.8411, 0.6666], ["O", 0.0061, 0.0017, 0.9632], ["O", 0.1865, 0.1667, 0.7185], ["O", 0.2511, 0.5889, 0.8506], ["O", 0.9049, 0.9536, 0.7795], ["O", 0.7609, 0.8393, 0.9026], ["Hf", 0.1529, 0.6692, 0.6943], ["O", 0.5383, 0.4778, 0.8401], ["O", 0.3593, 0.478, 0.7881], ["Hf", 0.7786, 0.2712, 0.8728], ["Hf", 0.7375, 0.5349, 0.8184], ["O", 0.3318, 0.0204, 0.7193], ["O", 0.5021, 0.5092, 0.9615], ["O", 0.9917, 0.3646, 0.8496], ["Hf", 0.8648, 0.0262, 0.9321], ["O", 0.9927, 0.9973, 0.6659], ["O", 0.0793, 0.3247, 0.7733], ["Hf", 0.1384, 0.4199, 0.8177], ["O", 0.4866, 0.841, 0.8996], ["O", 0.6449, 0.9787, 0.7878], ["O", 0.4352, 0.1541, 0.8091], ["O", 0.7004, 0.843, 0.9606], ["O", 0.818, 0.646, 0.6654], ["O", 0.8451, 0.1547, 0.9621], ["O", 0.3111, 0.7403, 0.7299], ["O", 0.7085, 0.6842, 0.7874], ["Ti", 0.3342, 0.4093, 0.9313], ["Hf", 0.4979, 0.8971, 0.7509], ["O", 0.3527, 0.4661, 0.7261], ["O", 0.5447, 0.1211, 0.7561], ["O", 0.9265, 0.4422, 0.899], ["O", 0.8456, 0.9489, 0.8445], ["Hf", 0.9616, 0.8667, 0.868], ["O", 0.5049, 0.7142, 0.759], ["O", 0.8154, 0.304, 0.7832], ["O", 0.1106, 0.8638, 0.8397], ["Hf", 0.4222, 0.5536, 0.862], ["Hf", 0.3324, 0.0646, 0.7659], ["O", 0.2391, 0.1854, 0.7792], ["Hf", 0.6742, 0.6575, 0.9316], ["Hf", 0.9069, 0.7746, 0.7545], ["O", 0.9281, 0.6435, 0.7893], ["Hf", 0.3464, 0.824, 0.9308], ["O", 0.9392, 0.9389, 0.7229], ["O", 0.7491, 0.3474, 0.7168], ["O", 0.6467, 0.3142, 0.6648], ["O", 0.5638, 0.751, 0.8423], ["Hf", 0.6595, 0.9248, 0.8736], ["O", 0.3422, 0.681, 0.9616], ["O", 0.3067, 0.6714, 0.6671], ["Hf", 0.2622, 0.5576, 0.7538], ["O", 0.0796, 0.5028, 0.7279], ["O", 0.3453, 0.8924, 0.784], ["O", 0.9907, 0.5086, 0.9627], ["O", 0.6464, 0.3234, 0.9628], ["O", 0.8364, 0.6689, 0.9629], ["O", 0.4916, 0.5676, 0.9049], ["O", 0.4972, 0.0224, 0.6661], ["O", 0.3292, 0.9968, 0.9142], ["O", 0.3151, 0.1587, 0.6675], ["O", 0.1201, 0.9014, 0.7707], ["O", 0.3619, 0.27, 0.9169], ["Hf", 0.4977, 0.1902, 0.9331], ["O", 0.0199, 0.8105, 0.9084], ["O", 0.3169, 0.1392, 0.9648], ["O", 0.4917, 0.0055, 0.9604], ["O", 0.7234, 0.6209, 0.73], ["O", 0.0026, 0.5179, 0.6668], ["Hf", 0.537, 0.5377, 0.7557], ["O", 0.1638, 0.8386, 0.6655], ["Hf", 0.6345, 0.1648, 0.8036], ["Ti", 0.1176, 0.5055, 0.8844], ["O", 0.1992, 0.3384, 0.667], ["O", 0.8262, 0.6778, 0.8504], ["O", 0.197, 0.3379, 0.962], ["O", 0.1661, 0.6676, 0.9082], ["O", 0.1717, 0.5981, 0.7929], ["Hf", 0.5439, 0.1504, 0.7019], ["O", 0.0385, 0.0558, 0.9041], ["O", 0.4961, 0.3312, 0.7151], ["O", 0.5712, 0.4085, 0.7834], ["O", 0.6114, 0.2334, 0.8964], ["Hf", 0.1396, 0.7735, 0.8028], ["O", 0.9112, 0.1665, 0.7284], ["O", 0.7209, 0.3499, 0.8345], ["O", 0.0386, 0.763, 0.7182], ["Hf", 0.6895, 0.4864, 0.6929], ["Hf", 0.7236, 0.863, 0.8071], ["Hf", 0.951, 0.6082, 0.9287], ["O", 0.8348, 0.1558, 0.6657], ["Hf", 0.3879, 0.3182, 0.8114], ["O", 0.6291, 0.0022, 0.7153], ["Ti", 0.3283, 0.3305, 0.6939], ["Hf", 0.0501, 0.1319, 0.755], ["O", 0.1626, 0.8307, 0.961], ["Hf", 0.8078, 0.0024, 0.6936], ["Hf", 0.1573, 0.0026, 0.9318]]}, "definitions": "The barrier for holes is the channel's valence edge less the insulator's, and that for electrons is the insulator's conduction edge less the channel's. By our own rule, the glass's valence edge passes over one filled level for every 20 anions, which in oxides usually puts it 0.2 to 0.7 eV under the highest, and with nitrogen can put it further. Its conduction edge passes over up to as many empty levels that are spread over fewer than ten atoms.", "run_times": ["r²SCAN and HSE06 on the channel's crystal (8 atoms): 8 s on 16 vCPUs (Intel Xeon).", "melt, quench and vibrations of the glass with PET-MAD, 6 runs (99 atoms): 1,401 to 1,451 s each on 4 vCPUs (AMD EPYC).", "r²SCAN relaxation of the glass in the DFT code, 6 runs (99 atoms): 182 to 562 s each on 16 vCPUs (AMD EPYC).", "levels of the glass in the DFT code, once with HSE06 and twice with dielectric-dependent PBE0, 6 runs (99 atoms): 435 to 839 s each on 16 vCPUs (AMD EPYC, Intel Xeon).", "melt and quench of the insulator on the channel with PET-MAD, 10 runs (273 atoms): 812 to 2,491 s each on 16 vCPUs (AMD EPYC, Intel Xeon).", "r²SCAN relaxation of the stack in the DFT code, 10 runs (369 atoms): 227 to 455 s each on 16 vCPUs (AMD EPYC, Intel Xeon)."]}